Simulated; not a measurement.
{"formula": "Mg4PdAgAu2", "space_group": "R-3m", "property": "orbital make-up of the electronic states", "method": {"name": "r²SCAN, with Löwdin's projections of the states", "program": "our DFT code", "known_error": "In our tests on 61 crystals, our DFT code and VASP agreed within 0.05 eV on a centre and 1 point on a share nine times in ten, but another choice of orbitals often changes a share by 10 to 60% of itself, and typically moves a centre by 0.1 eV, or by 0.3 for an early metal's d and 0.7 for a metal's p."}, "notes": ["Our DFT code projects the states on free atoms' orbitals, made orthogonal by Löwdin's method, and our own script averages over energy, so counts and shares are approximate.", "A shell's centre is the mean energy of the middle 80% of its filled states, over all its element's atoms, and its marks are the means around their 10% and 90% points. Its count includes its share of the bonds, so a formally empty shell has one too.", "Energies are from the Fermi level, and states are counted down to −12 eV. A shell may have gaps between its marks, so its centre is a mean and needn't be a level. Weight in a distant band can pull a mark far out, and the centre too.", "Densities of states are of both spins, and are converged to about 5%, except beside narrow peaks and in dips. Those at the Fermi level are averaged over about 0.1 eV, so beside a steep edge they take in its tail.", "These states are calculated without spin–orbit coupling, which would split Au 5d."], "caution": "Some of these results are doubtful; see the notes after them.", "structure": {"cell": {"a": 4.586, "c": 22.533}, "sites": [["Mg", "6c", 0, 0, 0.1223], ["Mg", "6c", 0, 0, 0.3725], ["Pd", "3a", 0, 0, 0], ["Ag", "3b", 0, 0, 0.5], ["Au", "6c", 0, 0, 0.2494]], "relaxed_in": "r²SCAN", "starting_structure": "a calculated one from the Alexandria database"}, "values": {"filled_shells": {"Pd 4d": {"electrons_per_atom": 9.7, "centre_eV": -2.98, "lower_mark_eV": -4.4, "upper_mark_eV": -2.1}, "Ag 4d": {"electrons_per_atom": 9.9, "centre_eV": -5.41, "lower_mark_eV": -6.2, "upper_mark_eV": -4.4}, "Au 5d": {"electrons_per_atom": 9.8, "centre_eV": -5.13, "lower_mark_eV": -5.9, "upper_mark_eV": -4.0}}, "states_at_the_fermi_level_per_eV_per_atom": 0.24, "mean_states_per_eV_per_atom_in_ranges_from_the_fermi_level": {"−1.5 to 0 eV": 0.3, "−0.3 to 0 eV": 0.28, "0 to 0.3 eV": 0.26, "0 to 1.5 eV": 0.26}, "shares_at_the_fermi_level_percent": {"Pd 4d": 6, "Au 5d": 4, "Ag 4d": 1, "the rest": 88}, "states_at_the_fermi_level_per_eV_per_atom_of_its_element": {"Pd 4d": 0.12, "Ag 4d": 0.022, "Au 5d": 0.039}}, "ground_state": {"method": "r²SCAN", "program": "our DFT code", "energy_above_hull_meV_per_atom": 0, "magnetic_order": "none"}, "notes_on_the_results": {"notes": ["Within 1.5 eV of the Fermi level the density of states, per eV and atom and averaged over about 0.1 eV, is highest (0.33) at −0.80 eV. Within 1.5 eV of the Fermi level it is lowest (0.23) at the upper end of that range.", "The rest of the states lies in shells that aren't named, such as most elements' outer s, or in no orbital, as between the atoms. At the Fermi level it is so large that the named shells are a poor description. Most metals' empty p shells aren't projected on, so their neighbours' counts and shares take in part of that weight."]}, "run_times": {"this_property": ["Our DFT code, r²SCAN single point with density of states (8 atoms, 9×9×9 k-mesh, 17×17×17 k-mesh for the density of states): 21 s on 16 vCPUs (AMD EPYC)."]}}